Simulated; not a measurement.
{"formula": "GaF3", "space_group": "R-3c", "property": "relaxed structure and ground state", "method": {"name": "PBE", "program": "VASP 6.6.1", "in_general": "The crystal is relaxed with density functional theory in VASP, a plane-wave PAW code, using PBE, a GGA functional, with spin. DFT starts from a learned potential's guess (PET-MAD or PET-OMat) where that lies near the starting structure, and from the starting structure too where the guess goes far. A few collinear magnetic orders are tried wherever a moment survives, and the relaxation keeps the starting symmetry unless such an order lowers it. All this is at 0 K, for perfectly ordered crystals, without zero-point energy, spin–orbit coupling, a Hubbard U or long-range dispersion forces. VASP gives the energies, forces and stresses, and our own optimiser moves the atoms and the cell, with the stress corrected for the finite cutoff."}, "structure": {"cell": {"a": 5.125, "c": 13.255}, "sites": [["Ga", "6b", 0, 0, 0], ["F", "18e", 0.3963, 0, 0.25]], "relaxed_in": "PBE", "starting_structure": "a measured one from the Crystallography Open Database", "before_relaxation": {"space_group": "R-3c", "cell": {"a": 5.012, "c": 12.99}, "sites": [["Ga", "6b", 0, 0, 0], ["F", "18e", 0.3924, 0, 0.25]]}}, "values": {"volume_Å3_per_atom": 12.57, "density_g_per_cm3": 4.19, "formation_energy_eV_per_atom": -2.577, "band_gap_eV": 4.65, "least_direct_gap_eV": 4.65, "magnetic_order": "none"}, "measured": ["Measured at an unlisted temperature: a = 5.012 Å and c = 12.990 Å (Zeitschrift für Kristallographie - New Crystal Structures 216, 18, 2001; COD 8100893). The relaxed volume is 6.7% larger. In the measured cell, the relaxed fractional coordinates put every atom within 0.02 Å of its measured place."], "notes_on_the_results": {"notes": ["Relaxed GaF₃: space group R-3c, 8 atoms in the primitive cell, 12.57 Å³ per atom, 4.19 g/cm³", "Neighbours: Ga has 6 F at 1.92 Å [GaF₆ octahedron]. F has 2 Ga at 1.92 Å (148° apart). The shortest Ga–Ga distance is 3.69 Å.", "Formation energy: −2.577 eV per atom, from α-Ga (space group Cmce) and F₂ molecules.", "Magnetism: no moments survive from a start with parallel spins.", "Band gap (PBE): 4.65 eV, direct, at Γ."]}, "run_times": {"this_calculation": ["VASP, PBE single point, 2 runs (8 atoms): 12 s (4×4×4 k-mesh, spin-polarised, light settings) and 15 s (6×6×6 k-mesh) on 16 vCPUs.", "The learned potential PET-OMat, finite-difference Hessian to precondition DFT's relaxation (8 atoms): 11 s on 4 vCPUs (AMD EPYC).", "VASP, PBE relaxation (8 atoms, 4×4×4 k-mesh, 4 steps): 30 s on 16 vCPUs (Intel Xeon).", "VASP, PBE single point with band energies (8 atoms, 108 k-points, bands at 68 k-points): 16 s on 16 vCPUs (AMD EPYC).", "Together these used 20 vCPU-minutes."]}}